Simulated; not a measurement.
{"formula": "Y3PdCu2", "space_group": "P4/mmm", "property": "orbital make-up of the electronic states", "method": {"name": "r²SCAN, with Löwdin's projections of the states", "program": "our DFT code", "known_error": "In our tests on 61 crystals, our DFT code and VASP agreed within 0.05 eV on a centre and 1 point on a share nine times in ten, but another choice of orbitals often changes a share by 10 to 60% of itself, and typically moves a centre by 0.1 eV, or by 0.3 for an early metal's d and 0.7 for a metal's p."}, "notes": ["Our DFT code projects the states on free atoms' orbitals, made orthogonal by Löwdin's method, and our own script averages over energy, so counts and shares are approximate.", "A shell's centre is the mean energy of the middle 80% of its filled states, over all its element's atoms, and its marks are the means around their 10% and 90% points. Its count includes its share of the bonds, so a formally empty shell has one too.", "Energies are from the Fermi level, and states are counted down to −12 eV, or −17 for Y 4d. A shell may have gaps between its marks, so its centre is a mean and needn't be a level. Weight in a distant band can pull a mark far out, and the centre too.", "Densities of states are of both spins, and are converged to about 5%, except beside narrow peaks and in dips. Those at the Fermi level are averaged over about 0.1 eV, so beside a steep edge they take in its tail.", "The rest of the states lies in shells that aren't named, such as most elements' outer s, or in no orbital, as between the atoms. Most metals' empty p shells aren't projected on, so their neighbours' counts and shares take in part of that weight.", "The d shell of Y is wide enough to take in part of the neighbours' states, so its weight in the filled states and at the Fermi level can be too high."], "structure": {"cell": {"a": 3.481, "c": 10.393}, "sites": [["Y", "1a", 0, 0, 0], ["Y", "2g", 0, 0, 0.3317], ["Pd", "1d", 0.5, 0.5, 0.5], ["Cu", "2h", 0.5, 0.5, 0.1665]], "relaxed_in": "r²SCAN", "starting_structure": "a calculated one from the Alexandria database"}, "values": {"filled_shells": {"Y 4d": {"electrons_per_atom": 2.2, "centre_eV": -2.11, "lower_mark_eV": -4.1, "upper_mark_eV": -0.3}, "Pd 4d": {"electrons_per_atom": 9.3, "centre_eV": -3.44, "lower_mark_eV": -4.1, "upper_mark_eV": -2.5}, "Cu 3d": {"electrons_per_atom": 9.7, "centre_eV": -3.14, "lower_mark_eV": -3.6, "upper_mark_eV": -2.7}}, "states_at_the_fermi_level_per_eV_per_atom": 0.68, "mean_states_per_eV_per_atom_in_ranges_from_the_fermi_level": {"−1.5 to 0 eV": 0.54, "−0.3 to 0 eV": 0.63, "0 to 0.3 eV": 0.66, "0 to 1.5 eV": 0.78}, "shares_at_the_fermi_level_percent": {"Y 4d": 61, "Cu 3d": 6, "Pd 4d": 5, "the rest": 28}, "states_at_the_fermi_level_per_eV_per_atom_of_its_element": {"Y 4d": 0.83, "Pd 4d": 0.22, "Cu 3d": 0.12}}, "ground_state": {"method": "r²SCAN", "program": "our DFT code", "energy_above_hull_meV_per_atom": 34, "magnetic_order": "none"}, "notes_on_the_results": {"notes": ["Within 1.5 eV of the Fermi level the density of states, per eV and atom and averaged over about 0.1 eV, is highest (1.15) at +0.70 eV. It stays above half of that from −0.88 to +1.33 eV. Within 1.5 eV of the Fermi level it is lowest (0.28) at the upper end of that range."]}, "run_times": {"this_property": ["Our DFT code, r²SCAN single point with density of states (6 atoms, 400 k-points, 2,527-point k-mesh for the density of states): 32 s on 4 vCPUs (AMD EPYC)."]}}